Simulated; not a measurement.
{"step": "Rh(cod)* + O* → Rh* + cyclo[CH(O)CH2CH2CHCHCH2CH2CH]*", "abbreviations": {"cod": "1,5-cyclooctadiene, C8H12"}, "face": "Rh(111)", "about": "Part of a network of reactions for the thermal atomic layer deposition of Rh on itself. The slab was cut from the crystal at rev-vdW-DF2's lattice (a = 3.811 Å), and is 6.6 Å thick, with its lowest 50% of atoms held. In rev-vdW-DF2's tests of this slab with Cl, CO and an adatom, a finer k-mesh than the energies' moved an energy of adsorption by up to 0.01 eV (0.6%), a wider cell (where the site was the same) by 0.04 eV (2.1%), and more held layers by 0.06 eV (3.0%), where the percentages are of those energies' mean size. The clean slab has no moment in rev-vdW-DF2, but r²SCAN+rVV10 has a magnetic state that is 3 meV an atom lower, which isn't used.", "method": "Plane-wave PAW DFT in our DFT code. rev-vdW-DF2 made the structures and vibrations, from starts that learned potentials proposed, and r²SCAN+rVV10, optB88-vdW and RPBE are single points on those structures. optB88-vdW is close kin to rev-vdW-DF2, so their agreement shows little, and RPBE has no dispersion, so it binds large fragments too weakly. A star marks what is adsorbed. Each fragment is alone in its cell on a clean face, where a film that grows is crowded and rough. Energies are electronic, with no zero-point energy unless they say so. The slab is Rh100, with its lowest 50 atoms held, in a cell of 1.57 nm² by 25 Å, with a dipole correction. Its k-mesh is 2×2 shifted for structures and 3×3 for energies, which are extrapolated from a Gaussian smearing of 0.2 eV. Each energy had a search for lower electronic states. rev-vdW-DF2's also tested for a magnet, and the other methods have spin only where it found one. Wavenumbers are with the slab held still, so by the reduced mass the stretch of a bond to one of its atoms is too low, by up to about half where that atom is much the lighter. Reactants and products are each at their lowest found, and apart, from runs that aren't among those timed here. Atoms count as bonded within 1.22 times the sum of their covalent radii plus 0.1 Å, and hollows of different stacking aren't told apart.", "search": "The learned potential PET-MAD began 64 scans, and refined the lowest. Another learned potential climbed from 32 copies of the lowest tops. DFT tried 2 of the lowest paths, and a lower one may exist. Moves between sites and conformers are taken to be faster than the step. One calculator jumped between all these structures, which is the likely cause of any warning on its trajectory's energy.", "known_errors": ["Against 15 barriers of small molecules on Ru, Rh, Ir and NiAl, derived from measurements (three are those of functionals that match molecular beams, one of them RPBE), the mean absolute error was 0.41 eV (46% of the mean size) in rev-vdW-DF2, 0.50 (55%) in r²SCAN+rVV10, 0.35 (39%) in optB88-vdW and 0.16 (18%) in RPBE. On average rev-vdW-DF2 put the 7 from the gas 0.56 eV (77%) too low, the 5 splittings on the surface 0.29 eV (31%) too low and the 3 recombinations 0.28 eV (22%) too high. In rev-vdW-DF2, 29 differences between them of over 0.2 eV (0.87 on average) were 58% off, and 86% had the right sign. So rev-vdW-DF2 missed our pass mark (0.2 eV and 25%, with differences under 50% off and 85% right in sign). RPBE met it. Trends between faces are barely tested. No measured case had a halogen, a precursor or a large ligand, or was on Mo or a silicide.", "In all 26 whole reactions that were checked against tabulated enthalpies (of metal halides, carbonyls and RuO₄), all four methods put the way from the gaseous precursor to the film too far uphill, by a mean 1.6 to 1.9 eV a molecule (47% to 57% of the mean size). Their spread doesn't show this error, and how it's shared among the steps is unknown.", "A random 162 steps were searched again on PET-MAD alone, about three times as hard and from another seed. In rev-vdW-DF2 its top was over 0.1 eV lower (about 14% of a typical barrier) in 24, and that much higher in 11. Only 10 of the lower ones were converged saddles that lead to the products, and those were at most 0.5 eV lower.", "As a test of the program alone, VASP made r²SCAN+rVV10 single points on the same structures for 1099 steps of smaller fragments without spin. Its barriers differed from our DFT code's by a mean 0.004 eV (0.6% of their mean size), and by at most 0.03."], "outcome": "On the lowest proposed path DFT couldn't converge this step's saddle, so the barrier is only an estimate, which may be too high or too low. The top is no stationary point: DFT relaxed it with its reacting coordinates held where PET-MAD's path was highest, and with springs on any other bond within the adsorbate that was about to part. ", "reaction_energy_eV": {"rev-vdW-DF2": 1.52, "r²SCAN+rVV10": 1.44, "optB88-vdW": 1.55, "RPBE": 2.21, "range": "0.77 eV, 46% of their mean size (0.11 eV without RPBE)", "signs": "agree"}, "in_rev-vdW-DF2": {"apart": {"Rh(cod)*": "Rh to 3 Rh", "O*": "O to 3 Rh", "Rh*": "Rh to 3 Rh", "cyclo[CH(O)CH2CH2CHCHCH2CH2CH]*": "O to 2 Rh; C to 1 Rh (×3)"}, "at_the_top": {"bonds_to_the_slab_Å": {"Rh1–Rh(s)": [2.41, 2.56, 2.67], "C2–Rh(s)": [2.2], "C4–Rh(s)": [2.18], "C14–Rh(s)": [2.14], "O22–Rh(s)": [1.96, 2.19]}, "own_bonds_Å": {"C2–C4": 1.43, "C4–C6": 1.5, "Rh1–H7": 1.93, "C6–C9": 1.54, "C9–C12": 1.56, "C12–C14": 1.54, "C14–C16": 1.52, "C2–C19": 1.52, "C16–C19": 1.55, "C12–O22": 1.44}, "bader_charge_e": -0.52, "bader_charges_e": {"Rh1": 0.01, "C2": -0.11, "C4": -0.07, "C6": 0.05, "C9": 0.04, "C12": 0.46, "C14": -0.1, "C16": 0.04, "C19": 0.03, "O22": -0.92}, "work_function_eV": {"clean": 5.42, "with_it": 4.37}, "d_band_centre_of_the_bonded_atoms_when_clean_eV": -1.77, "largest_move_of_a_slab_atom_Å": 0.54}}, "notes": ["Whatever has over nine atoms other than H is in a wider cell than the rest. Each energy is taken against its own cell's clean slab."], "run_times": ["a search for a fragment's poses with the learned potential PET-MAD (121 atoms): 1,253 s on 16 vCPUs (Intel Xeon).", "a search for a step's saddles with the learned potential PET-MAD (122 atoms): 5,384 s on 16 vCPUs (AMD EPYC).", "rev-vdW-DF2 search for a saddle and its ends in our DFT code, with the learned potential PET-MAD choosing the steps (122 atoms): 14,146 s on 16 vCPUs (Intel Xeon).", "rev-vdW-DF2 relaxation of a slab in our DFT code (100 atoms): 59 s on 16 vCPUs (AMD EPYC).", "rev-vdW-DF2 single point on a slab in our DFT code, with a search for lower electronic states, 3 runs (100 to 122 atoms): 37 to 2,691 s each on 16 vCPUs (AMD EPYC, Intel Xeon).", "r²SCAN+rVV10 single point on a slab in our DFT code, with a search for lower electronic states, 2 runs (100 to 122 atoms): 352 to 389 s each on 16 vCPUs (AMD EPYC).", "optB88-vdW single point on a slab in our DFT code, with a search for lower electronic states, 2 runs (100 to 122 atoms): 75 to 136 s each on 16 vCPUs (AMD EPYC).", "RPBE single point on a slab in our DFT code, with a search for lower electronic states, 2 runs (100 to 122 atoms): 57 to 171 s each on 16 vCPUs (AMD EPYC).", "searches for saddles and their ends with a learned potential, and not DFT (122 atoms): 22 s on one shared H100.", "rev-vdW-DF2 force constants of an adsorbate by finite differences in our DFT code, 4 runs (122 atoms): 957 to 3,792 s each on 16 vCPUs (AMD EPYC, Intel Xeon)."]}